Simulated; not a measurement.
{"formula": "CrGeTe3", "space_group": "R-3", "property": "magnetic ordering temperature, exchange couplings and magnons", "method": {"name": "r²SCAN+rVV10 fit to collinear orders' energies, with a classical Monte Carlo", "program": "The DFT code and UppASD 6.0.2", "known_error": "On insulators in our tests, it came within a quarter of the measured ordering temperature for 8 of 17, and was mostly too high."}, "notes": ["The couplings are from the energies of collinear orders, with the relaxed crystal held. 13 runs were made, in cells of up to 20 atoms. The k-meshes have 36 to 81 points.", "The Curie–Weiss temperature is much rougher than an ordering temperature, and can have the wrong sign where couplings compete.", "A coupling's neighbours are the number of such pairs that an atom of its first site has, on average.", "With the same couplings, quantum spins S would have mean-field and Curie–Weiss temperatures (S + 1)/S times as large as these classical ones.", "For Cr, Mn, Fe and Ni, r²SCAN's couplings are about 1.2 to 2.2 times too strong (judging by Alaei et al., arXiv:2504.15764). Classical spins order too low, which partly hides that in the temperature.", "The values leave out spin–orbit coupling.", "The remaining notes are on the crystal's structure and ground state.", "Without a U, the gap in r²SCAN+rVV10 of a compound with moments on an open d shell can be several times too narrow.", "With spin–orbit coupling a gap in r²SCAN+rVV10 is usually too narrow, so it needn't be nearer the real one than the gap without.", "r²SCAN+rVV10 can choose the wrong magnetic order, or give one to a crystal that really has none."], "values": {"curie_temperature_K": 127, "mean_field_temperature_K": 224, "curie_weiss_temperature_K": 224, "model_keeps_the_order": true, "magnon_bandwidth_meV": 80, "spin_wave_stiffness_meV_Å2": 102, "exchange_stiffness_pJ_per_m": 0.86, "mean_spins_with_what_they_induce_μB": {"Cr": 3.0}, "chief_couplings": [{"pair": "Cr–Cr", "distance_Å": 3.97, "neighbours": 3, "J_meV": 16.8}, {"pair": "Cr–Cr", "distance_Å": 6.89, "neighbours": 1, "J_meV": -0.23}, {"pair": "Cr–Cr", "distance_Å": 7.94, "neighbours": 3, "J_meV": 1.9}, {"pair": "Cr–Cr", "distance_Å": 7.98, "neighbours": 6, "J_meV": 0.6}, {"pair": "Cr–Cr", "distance_Å": 8.01, "neighbours": 3, "J_meV": -0.5}]}, "measured": ["The measured magnetic order is ferromagnetic, at 2 K, by SQUID magnetometry, on a single crystal (Wang et al., arXiv:2301.02974, 2023).", "The measured Curie temperature is 66 K, by heat capacity, on a single crystal (Liu et al., arXiv:2203.00817, 2022).", "The measured spin-wave stiffness is 38 ± 7 meV Å², a mean over directions, at low temperatures, from magnetisation by Bloch's law, on single crystals (Shu and Kong, arXiv:2102.00948, 2021).", "A real order can be non-collinear, or repeat over a longer distance than any of the few arrangements that are calculated.", "Measured: Curie temperature 30 K (exfoliated bilayer, in 0.075 T field, approximate, Kerr rotation).", "Measured: Curie temperature 61 K (bulk, approximate)."], "structure": {"cell": {"a": 6.875, "c": 20.771}, "sites": [["Cr", "6c", 0, 0, 0.1658], ["Ge", "6c", 0, 0, 0.4427], ["Te", "18f", -0.0029, 0.3671, 0.583]], "relaxed_in": "r²SCAN+rVV10", "starting_structure": "a measured one from the Crystallography Open Database"}, "ground_state": {"method": "r²SCAN+rVV10", "program": "dft", "energy_above_hull_meV_per_atom": 0, "magnetic_order": "ferromagnetic"}, "notes_on_the_results": {"notes": ["They are fitted to E = −Σ J e·e over pairs of unit vectors, so a positive J favours parallel spins. There are 6 couplings, out to 8.0 Å, which take in those of longer bonds. Of the couplings, 1 is too small to tell from none, and taken as none. The fit misses the energies by 0.08 meV per spin, where those energies span 60 meV per spin.", "All of one atom's couplings add up to: Cr +57.8 meV.", "In the model this order is stable against every small turn, so no spiral, canting or other order lies lower.", "The magnons are from linear spin-wave theory without anisotropy. Their stiffness is the geometric mean of three principal values that run from 27 to 200 meV Å²."]}, "run_times": {"this_property": ["r²SCAN+rVV10 single point, 2 runs (10 atoms, 81 k-points, spin-polarised): 27 to 48 s each on 4 vCPUs (AMD EPYC).", "r²SCAN+rVV10 single point, 11 runs (20 atoms, spin-polarised): from 19 s (49 k-points) to 84 s (36 k-points) on 16 vCPUs, summing to 7.2 min.", "UppASD, classical Heisenberg Monte Carlo temperature scan with the model's ground state and spin waves (2 spins and 16 couplings per cell, supercells of some thousands of spins): 17 s on 16 vCPUs (AMD EPYC).", "Together these used 2.1 vCPU-hours."]}}